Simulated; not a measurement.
{"formula": "Y6Ni2Pd", "space_group": "Immm", "property": "relaxed structure and formation energy", "method": {"name": "r²SCAN", "program": "dft", "known_error": "On alloys and other crystals with few anions or none in our tests, it missed measured formation enthalpies by 0.05 eV per atom and volumes by 1.5% on average. Its competing phases and elements may have used any of our builds. Put on one zero, their energies agreed within 0.13 meV per atom in nine of ten, but about one magnetic run in fifty ended in another state."}, "notes": ["A learned potential took the relaxation's first steps, and DFT finished it. No distortion of lower symmetry was looked for, except any that an order of spins or orbitals brings, so the crystal may be unstable against one.", "The hull is built from a list of measured and predicted phases of these elements, in the same method. Most of those were relaxed by a learned potential and then loosely by DFT, which in a few left the potential's cell as it was.", "In our tests the cohesive energies of 22 transition metals missed by 0.4 eV per atom on average, and a compound carries its elements' errors in proportion.", "The states at the Fermi level are averaged over about 0.1 eV.", "A label such as Y1 counts that element's sites, in the structure's order.", "The formation energy is relative to hcp Y (ferromagnetic in r²SCAN, unlike the real metal; the moments lower that metal by about 40 meV per Y atom), ferromagnetic fcc Ni and fcc Pd (ferromagnetic in r²SCAN, unlike the real metal; the moments lower that metal by about 10 meV per Pd atom).", "Our list of phases has no other structure of this formula, so none was compared."], "structure": {"cell": {"a": 9.486, "b": 9.579, "c": 9.599}, "sites": [["Y", "8l", 0, 0.3129, 0.2478], ["Y", "8m", 0.1885, 0, 0.1718], ["Y", "8n", 0.2714, 0.3231, 0], ["Ni", "4g", 0, 0.159, 0], ["Ni", "4i", 0, 0, 0.3832], ["Pd", "2b", 0, 0.5, 0.5], ["Pd", "2d", 0.5, 0, 0.5]], "relaxed_in": "r²SCAN", "before_relaxation": {"source": "a calculated one from the Alexandria database", "space_group": "Immm", "cell": {"a": 9.473, "b": 9.559, "c": 9.713}, "sites": [["Y", "8l", 0, 0.3122, 0.2465], ["Y", "8m", 0.1905, 0, 0.1728], ["Y", "8n", 0.2727, 0.3224, 0], ["Ni", "4g", 0, 0.1573, 0], ["Ni", "4i", 0, 0, 0.3817], ["Pd", "2b", 0, 0.5, 0.5], ["Pd", "2d", 0.5, 0, 0.5]]}}, "values": {"formation_energy_eV_per_atom": -0.36, "energy_above_hull_meV_per_atom": 24, "cohesive_energy_eV_per_atom": 4.6, "band_gap_eV": 0.0, "states_at_fermi_level_per_eV_per_atom": 0.83, "unenhanced_sommerfeld_coefficient_mJ_per_K2_per_mol_of_atoms": 1.96, "density_g_per_cm3": 5.77, "volume_Å3_per_atom": 24.23, "magnetic_order": "none", "dimensions_of_bonding": 3, "is_polar": false, "nearest_neighbours_Å": {"Ni–Ni": 2.24, "Y–Ni": 2.7, "Y–Pd": 2.98}, "neighbours": {"Y1": "2 Ni at 2.80 and 3.27 Å, 2 Pd at 2.98 and 3.01 Å and 9 Y at 3.50 to 3.58 Å", "Y2": "3 Ni (1 at 2.70 and 2 at 2.87 Å), 10 Y at 3.30 to 3.60 Å and 1 Pd at 3.38 Å", "Y3": "3 Ni (2 at 2.97 and 1 at 3.02 Å), 2 Pd at 3.08 and 3.78 Å and 9 Y at 3.39 to 3.60 Å", "Ni1": "8 Y (2 at 2.80, 4 at 2.87 and 2 at 3.02 Å), 1 Ni at 3.05 Å and 1 Pd at 3.27 Å", "Ni2": "1 Ni at 2.24 Å and 8 Y (2 at 2.70, 4 at 2.97 and 2 at 3.27 Å)", "Pd1": "12 Y (4 at 3.01, 4 at 3.38 and 4 at 3.78 Å) [distorted icosahedron]", "Pd2": "8 Y (4 at 2.98 and 4 at 3.08 Å) and 2 Ni at 3.27 Å"}, "lowest_mixture_of_other_formulas": [{"formula": "Y3Pd", "space_group": "Pnma", "share_of_atoms": 0.444, "formation_energy_eV_per_atom": -0.481, "structure_is_from": "the Materials Project"}, {"formula": "YNi", "space_group": "Pnma", "share_of_atoms": 0.333, "formation_energy_eV_per_atom": -0.374, "structure_is_from": "the Materials Project"}, {"formula": "Y3Ni", "space_group": "Pnma", "share_of_atoms": 0.222, "formation_energy_eV_per_atom": -0.206, "structure_is_from": "the Materials Project"}], "energy_above_that_mixture_meV_per_atom": 24}, "notes_on_the_results": {"notes": ["The relaxed crystal is itself among the listed phases, one from Alexandria.", "No lower state came from starting with parallel or opposed spins."]}, "run_times": {"relaxation_and_ground_state": ["The learned potential PET-OMat, first guess at the structure, which DFT may not use (18 atoms): 8 s on 4 vCPUs (AMD EPYC).", "r²SCAN single point, 2 runs (18 atoms): 17 s (72 k-points, light settings) and 52 s (3×3×3 k-mesh, spin-polarised) on 4 vCPUs (AMD EPYC).", "r²SCAN single point, 18 runs (18 atoms): from 14 s to 1.8 min (both of those: 72 k-points, spin-polarised, light settings) on 16 vCPUs (AMD EPYC), summing to 8.0 min.", "r²SCAN relaxation (18 atoms, 96 k-points, 6 steps): 27 s on 16 vCPUs (AMD EPYC).", "r²SCAN single point with band energies (18 atoms, 96 k-points, bands at 107 k-points): 27 s on 16 vCPUs (AMD EPYC).", "Together these used 2.5 vCPU-hours."]}}